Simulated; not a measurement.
{"formula": "Ba2Ni4InSn", "space_group": "P-3m1", "property": "relaxed structure and formation energy", "method": {"name": "r²SCAN", "program": "dft", "known_error": "On alloys and other crystals with few anions or none in our tests, it missed measured formation enthalpies by 0.05 eV per atom and volumes by 1.5% on average. Its competing phases and elements may have used any of our builds. Put on one zero, their energies agreed within 0.13 meV per atom in nine of ten, but about one magnetic run in fifty ended in another state."}, "notes": ["A learned potential took the relaxation's first steps, and DFT finished it. No distortion of lower symmetry was looked for, except any that an order of spins or orbitals brings, so the crystal may be unstable against one.", "The values with spin–orbit coupling rest on a further run, with no atom moved. All the others leave it out.", "The hull is built from a list of measured and predicted phases of these elements, in the same method. Most of those were relaxed by a learned potential and then loosely by DFT, which in a few left the potential's cell as it was.", "In our tests the cohesive energies of 22 transition metals missed by 0.4 eV per atom on average, and a compound carries its elements' errors in proportion.", "The states at the Fermi level are averaged over about 0.1 eV.", "A label such as Ni1 counts that element's sites, in the structure's order.", "Our list of phases has no other structure of this formula, so none was compared.", "r²SCAN puts grey tin, the reference for Sn, about 0.1 eV per atom too far below white tin, the metal (against the real difference in Mehl et al., arXiv:2010.07168). So a metal's formation energy can be about 0.1 eV too high for each Sn atom, as our fit to measured intermetallics also finds, with a wide scatter. That changes its energy above the hull only where elemental Sn is a competing phase."], "values": {"formation_energy_eV_per_atom": -0.24, "energy_above_hull_meV_per_atom": 134, "cohesive_energy_eV_per_atom": 3.78, "band_gap_eV": 0.0, "states_at_fermi_level_per_eV_per_atom": 0.69, "unenhanced_sommerfeld_coefficient_mJ_per_K2_per_mol_of_atoms": 1.64, "density_g_per_cm3": 6.61, "volume_Å3_per_atom": 23.31, "magnetic_order": "none", "formation_energy_with_spin_orbit_eV_per_atom": -0.243, "band_gap_with_spin_orbit_eV": 0.0, "states_at_fermi_level_with_spin_orbit_per_eV_per_atom": 0.7, "dimensions_of_bonding": 3, "is_polar": false, "nearest_neighbours_Å": {"Ni–In": 2.56, "Ni–Sn": 2.56, "Ba–Ni": 2.99}, "neighbours": {"Ba": "8 Ni (2 at 2.99 to 3.06 and 6 at 3.55 to 3.59 Å, the nearest two 180° apart), 3 In at 3.76 Å and 3 Sn at 3.76 Å", "Ni1": "3 Sn at 2.56 Å, 3 Ni at 2.61 Å and 4 Ba (1 at 3.06 and 3 at 3.55 Å)", "Ni2": "3 In at 2.56 Å, 3 Ni at 2.59 Å and 4 Ba (1 at 2.99 and 3 at 3.59 Å)", "In": "6 Ni at 2.56 Å and 6 Ba at 3.76 Å [distorted icosahedron]", "Sn": "6 Ni at 2.56 Å and 6 Ba at 3.76 Å [icosahedron]"}, "lowest_mixture_of_other_formulas": [{"formula": "Ni", "share_of_atoms": 0.5}, {"formula": "Ba3Sn2", "space_group": "P4_32_12", "share_of_atoms": 0.312, "formation_energy_eV_per_atom": -0.802, "structure_is_from": "the Materials Project"}, {"formula": "BaIn2", "space_group": "Imma", "share_of_atoms": 0.188, "formation_energy_eV_per_atom": -0.655, "structure_is_from": "the Materials Project"}], "energy_above_that_mixture_meV_per_atom": 134}, "structure": {"cell": {"a": 4.412, "c": 11.063}, "sites": [["Ba", "2d", "1/3", "2/3", 0.2497], ["Ni", "2d", "1/3", "2/3", 0.5266], ["Ni", "2d", "1/3", "2/3", 0.9791], ["In", "1a", 0, 0, 0], ["Sn", "1b", 0, 0, 0.5]], "relaxed_in": "r²SCAN", "before_relaxation": {"source": "a calculated one from the Open Quantum Materials Database", "space_group": "P-3m1", "cell": {"a": 4.444, "c": 11.112}, "sites": [["Ba", "2d", "1/3", "2/3", 0.2495], ["Ni", "2d", "1/3", "2/3", 0.5274], ["Ni", "2d", "1/3", "2/3", 0.974], ["In", "1a", 0, 0, 0], ["Sn", "1b", 0, 0, 0.5]]}}, "notes_on_the_results": {"notes": ["The formation energy is relative to bcc Ba, ferromagnetic fcc Ni, tetragonal In and grey Sn.", "No lower state came from starting with parallel or opposed spins. The first, coarse run had moments, which died in the relaxation."]}, "run_times": {"relaxation_and_ground_state": ["The learned potential PET-OMat, first guess at the structure, which DFT may not use (8 atoms): 10 s on 4 vCPUs (AMD EPYC).", "r²SCAN single point, 11 runs (8 atoms): from 12 s (50 k-points, spin-polarised) to 39 s (243 k-points, spin-polarised, light settings) on 4 vCPUs (AMD EPYC), summing to 4.6 min.", "r²SCAN relaxation, 2 runs (8 atoms, 243 k-points, spin-polarised, 5 steps): 15 s each on 16 vCPUs (AMD EPYC).", "r²SCAN single point with band energies (8 atoms, 243 k-points, bands at 139 k-points): 10 s on 16 vCPUs (AMD EPYC).", "r²SCAN single point with density of states (8 atoms, 144 k-points, 1,152-point k-mesh for the density of states): 20 s on 4 vCPUs (AMD EPYC).", "r²SCAN+SOC single point with density of states (8 atoms, 144 k-points, 1,152-point k-mesh for the density of states): 27 s on 16 vCPUs (AMD EPYC).", "Together these used 38 vCPU-minutes."]}}